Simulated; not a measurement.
{"formula": "LaCu3Si2", "space_group": "C2/m", "property": "optical response and colour of a metal", "method": {"name": "r²SCAN", "program": "dft", "known_error": "In our tests on 21 metals, its reflectance near 633 nm missed the measured one by 4 percentage points in the median, but by 19 to 28 in copper, TiN and AuAl₂, and in an earlier test by 38 in VN."}, "notes": ["The spectrum is that of independent particles, without local fields or spin–orbit coupling. The free electrons' damping isn't calculated, but taken as 0.1 eV. The transitions between bands are smeared by 0.1 eV, and their lifetimes, which would smooth peaks and dips, are left out.", "A reflectance is a flat surface's at normal incidence, and the colour is that of its mirror reflection in daylight. They and ε are means over polarisations. The film is free-standing and has that mean ε, and the sunlight is AM1.5G. The sphere is far smaller than the wavelength, and a value for a range is a mean over photon energy.", "r²SCAN puts the filled d bands of Cu too high, so any transitions from them begin too low, in a true metal by some tenths of an eV. r²SCAN misplaces the f levels of La, so the transitions from or to them are unreliable.", "The lowest plasmon is taken as the first energy at which ε₁ rises through zero with an ε₂ under 2, or under 5 if that zero is sharp. The strongest peak of energy loss can lie far higher. Over 8 eV ε₁ often grazes zero, so the plasmon can be many eV wide, and another zero could have counted. Its energy hasn't been tested against measurement."], "values": {"unscreened_plasma_energy_of_free_electrons_eV": 3.78, "least_unscreened_plasma_energy_over_polarisations_eV": 2.79, "polarisation_of_plasmon_and_onset": "in the direction in which the crystal conducts best", "lowest_plasmon_eV": 14.86, "interband_onset_eV": null, "reflectance_percent": {"450 nm": 50, "550 nm": 49, "633 nm": 50, "650 nm": 50}, "permittivity_at_633_nm": {"ε1": 1.6, "ε2": 17}, "interband_ε2": {"0.5 eV": 57, "0.75 eV": 37, "1 eV": 30, "1.25 eV": 23, "1.5 eV": 21, "2 eV": 17, "3 eV": 13, "5 eV": 8.7}, "colour_CIELAB": {"L*": 76, "a*": 1, "b*": 0, "C*": 1}, "sunlight_absorbed_by_an_opaque_piece_percent": 44, "daylight_through_a_10_nm_film_percent": 27, "width_of_hyperbolic_range_eV": 0.0, "absorption_of_a_small_sphere_in_water_um2_per_um3": {"400 to 700 nm": 16, "700 to 1350 nm": 6.2}, "mean_interband_ε2_from_800_to_2500_nm": 31}, "structure": {"cell": {"a": 15.031, "b": 4.011, "c": 7.13, "beta": 114.08}, "sites": [["La", "4i", 0.1542, 0, 0.0785], ["Cu", "4i", 0.0301, 0, 0.3626], ["Cu", "4i", 0.315, 0, 0.5529], ["Cu", "4i", 0.4094, 0, 0.3409], ["Si", "4i", 0.1826, 0, 0.6572], ["Si", "4i", 0.4798, 0, 0.8194]], "relaxed_in": "r²SCAN", "starting_structure": "a calculated one from the Alexandria database"}, "ground_state": {"method": "r²SCAN", "program": "dft", "energy_above_hull_meV_per_atom": 53, "magnetic_order": "none"}, "notes_on_the_results": {"notes": ["The free electrons' plasma energy is 3.78 eV (4.5 along b, 3.8 at 11° from a and 2.8 at 35° from c). The plasmon is given for light polarised in the direction in which the crystal conducts best. That polarisation's ε₁ first rises through zero at 2.09 eV, but with an ε₂ of 16 that is too damped to count as a plasmon. The lowest zero that is sharp, or has little loss, is the plasmon at 14.86 eV.", "For light polarised in the direction in which the crystal conducts best, the ε₂ of the transitions between bands is already over 1 at 0.3 eV, the lowest energy that is looked at, so no onset is given. A clear window, in which it stays under 1 just above the plasmon, is looked for only where the plasmon lies under 5 eV.", "At 633 nm, by axis, ε is −0.31 + 16i at 26° from a, −0.15 + 17i along b and 5.1 + 18i at 50° from c. Depending on the polarisation, the reflectance runs from 48 to 51%, a contrast of 4 points by the unrounded values.", "The absorption of a small sphere of it in water has no strong, clear peak between 0.5 and 5 eV, but rises to 56 μm² per μm³ by 5 eV. The sphere's plasmon needs ε₁ near −3.5 and a small ε₂.", "From 2.32 eV to 4.10 eV, ε₁ is negative for one polarisation and positive for another, and that is the widest of several such stretches. But to count as hyperbolic it has to be larger in size than ε₂ in both, and no such range is 0.05 eV wide. Within that stretch it comes nearest at 3.90 eV, where ε is −1.2 + 8.2i at 23° from c and 1.6 + 11i at 47° from a."]}, "run_times": {"this_property": ["r²SCAN single point with independent-particle optics (12 atoms, 384 k-points, 160 bands, k·p interpolation between the k-points): 84 s on 16 vCPUs (AMD EPYC)."]}}